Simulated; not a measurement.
{"formula": "SrAgP", "space_group": "I4_1md", "property": "refractive index and optical absorption", "method": {"name": "r²SCAN by independent particles, moved to HSE06's gap, without excitons, local fields, phonons or spin–orbit coupling", "program": "dft", "known_error": "In our tests on 54 crystals with direct gaps over 1.2 eV, it missed the refractive index measured below the gap by 3% on average, while Abbe numbers were about a quarter too high, and absorption near the edge was often only half the measured."}, "notes": ["The onsets share the error of HSE06's gap. In our tests on 80 compounds of Cu or Ag, HSE06 missed the measured gap by 0.35 eV on average, and was usually too narrow."], "caution": "Some of these results are doubtful; see the notes after them.", "values": {"refractive_index_at_long_wavelengths": 3.27, "electronic_permittivity": 10.7, "refractive_index_at_589_nm": 4.27, "refractive_index_at_589_nm_by_polarisation": {"across c": 3.64, "along c": 5.33}, "birefringence_at_long_wavelengths": 0.401, "birefringence_at_589_nm": 1.696, "abbe_number": null, "onset_of_direct_absorption_at_1_per_μm_eV": 1.0, "onset_above_band_gap_eV": 0.41, "onset_of_direct_absorption_at_10_per_μm_eV": 1.96, "direct_absorption_at_589_nm_per_μm": 15, "efficiency_of_an_ideal_solar_cell_0.5_μm_thick_by_direct_absorption_percent": 13.4}, "structure": {"cell": {"a": 4.324, "c": 15.198}, "sites": [["Sr", "4a", 0, 0, 0], ["Ag", "4a", 0, 0, 0.4161], ["P", "4a", 0, 0, 0.5823]], "relaxed_in": "r²SCAN", "starting_structure": "a calculated one from the Alexandria database"}, "ground_state": {"method": "r²SCAN", "program": "dft", "energy_above_hull_meV_per_atom": 61, "magnetic_order": "none"}, "notes_on_the_results": {"notes": ["Every transition is moved up by 0.34 eV, which makes the least direct gap 0.85 eV, as in HSE06. The band gap in HSE06 is 0.59 eV, and without phonons nothing is absorbed between the two.", "The transition across r²SCAN's least direct gap, at Γ, is allowed: its Kane energy 2|p|²/m is 2.06 eV, as a mean over polarisations (0.00 across c and 6.2 along c).", "Some polarisation reaches 1 per μm at 0.87 eV, and at 1.38 eV all of them do, a spread of 0.50 eV. By axis, it is first reached at 1.38 eV across c and 0.87 eV along c.", "Up to 8 eV, the mean ε₂, smoothed by 0.1 eV, has peaks of 17 at 2.6 eV and 10 at 4.4 eV.", "Light of 589 nm lies above the direct gap, so the index there is the real part of a complex one, which we haven't tested and which can change fast with the wavelength. The mean index rises by 0.3158 from 656 to 486 nm, for an Abbe number of 10.4, which doesn't count, since the crystal absorbs at or near those wavelengths.", "Sunlight (AM1.5G) offers 63.0 mA/cm² above the band gap of 0.59 eV, of which a film 500 nm thick on a mirror, with no reflection at its front, absorbs 46.8 by direct transitions. With only the radiative loss of a perfect absorber with that gap, a film's efficiency would be 13.4%.", "The remaining notes are on the crystal's structure and ground state.", "The crystal lies 61 meV per atom above another structure of this formula, a measured one (COD 7209350) in space group P6_3/mmc.", "In r²SCAN, a gap as narrow as this crystal's is often half the real one, or less."]}, "run_times": {"this_property": ["HSE06 single point with band energies, 2 runs (6 atoms, 147 k-points): 16 s (bands at 3 k-points) and 38 s (bands at 6 k-points) on 16 vCPUs.", "r²SCAN single point with independent-particle optics (6 atoms, 243 k-points, 71 bands, k·p interpolation between the k-points): 58 s on 4 vCPUs (Intel Xeon).", "r²SCAN single point with independent-particle optics (6 atoms, 243 k-points, 1 k-point for the optics, 20 empty bands): 21 s on 4 vCPUs (Intel Xeon).", "Together these used 20 vCPU-minutes."]}}